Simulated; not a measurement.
{"material": "amorphous Ge₄₈Ag₁₃Te₂₆Se₁₃", "family": "infrared chalcogenide glasses", "design": {"base": "Ge", "second": "Se", "second_percent": 13, "third": "Te", "third_percent": 26, "fourth": "Ag", "fourth_percent": 13}, "nominal_atomic_percent": {"Ag": 13.0, "Ge": 48.0, "Se": 13.0, "Te": 26.0}, "method": "One cell of this glass, which learned potentials quenched from the melt and DFT then relaxed. One cell's values scatter about the glass's. The melts were cooled under a load, which was chosen to bring six trial glasses near their measured densities. So fast a quench leaves more disorder than a real glass has, and the composition may really crystallise or unmix. VASP then calculated the cells in r²SCAN+rVV10 at one k-point, without spin. A cell counts as relaxed if no force is over 0.15 eV/Å. A learned potential proposes how the ions follow a strain or a field, and directions in which it slides are pinned. That can leave one cell's modulus a fifth too high. The moduli are Voigt's averages, an upper bound. Neighbours are counted within 0.4 Å of the sum of their covalent radii but not across four-membered rings, and their means are over the atoms. The mean bond length averages each kind of bond's median. The formation energy is from the elements' crystals and molecules, whose runs had their own cutoff and k-meshes, with no correction. The electrons' responses are plain r²SCAN's. The spectrum is of independent electrons on a finer mesh, with the empty bands raised by HSE06's shift. Tauc's line is fitted where α is 100,000 to 400,000 per cm. The index is at 1550 nm, from that spectrum alone. The index leaves out the defects' absorption, below the Tauc gap or under 0.25 eV in r²SCAN. A nearly gapless cell's index can be a fifth from the others'.", "check_against_measurements": {"summary": "Against measurements on chalcogenide films and glasses, this method's mean error, and its root-mean-square error in a change, were: density 3% low and 4% (32 cases, and 1 with no value); Young's modulus 14% low and 20% (32 cases); index 7% high and 11% (18 cases); dielectric constant κ 4% high and 24% (8 cases, and 2 with no value); Tauc gap 22% low and 29% (27 cases). Over amorphous materials of all sorts, they were 1% high and 2% for 50 bond lengths, and 1% high and 13% for 53 coordination numbers. Between like materials the Tauc gap did no better than predicting no change. There were too few cases to judge dielectric constant κ. No formation energy or thermal conductivity was compared.", "properties": {"density": {"bar": "met", "least_change_taken_as_resolved": "10%"}, "Young's modulus": {"bar": "missed, with an error in a change of 20%, against a bar of 13% and 44% for predicting no change", "least_change_taken_as_resolved": "22%"}, "refractive index": {"bar": "missed, with an error in a change of 11%, against a bar of 3.5% and 22% for predicting no change", "least_change_taken_as_resolved": "13%"}, "mean bond length": {"bar": "missed, with an error in a change of 2.7% among films, against a bar of 2% and 22% for predicting no change", "least_change_taken_as_resolved": "4%"}, "mean coordination number": {"bar": "missed, with an error in a change of 13% (15% among films), against a bar of 10% and 69% for predicting no change", "least_change_taken_as_resolved": "17%"}}, "failed": {"Tauc gap, between like materials": "an error in a change of 29%, against a bar of 9% and 24% for predicting no change"}}, "atoms_in_the_cell": {"Ag": 14, "Ge": 50, "Se": 13, "Te": 27}, "density_g_per_cm3": 5.82, "youngs_modulus_gpa": 43.294, "mean_coordination": 3.923, "mean_bond_length_angstrom": 2.663, "formation_energy_ev_per_atom": 0.033, "bulk_modulus_gpa": 32.287, "shear_modulus_gpa": 16.958, "failures": [], "structure_from_the_learned_potential": {"cubic_cell_side_angstrom": 13.962, "positions_angstrom": {"Ag": [[12.554, 10.216, 11.053], [2.734, 4.114, 6.228], [1.837, 11.258, 2.534], [3.191, 9.649, 5.521], [13.213, 9.949, 13.89], [6.101, 4.215, 3.09], [0.589, 11.912, 12.296], [10.345, 9.414, 12.841], [6.019, 9.569, 4.725], [11.158, 5.662, 6.914], [2.019, 0.501, 3.393], [3.639, 2.834, 3.896], [11.665, 12.118, 12.878], [4.292, 0.163, 5.099]], "Ge": [[4.854, 7.624, 12.747], [13.958, 2.828, 1.384], [3.369, 3.19, 13.491], [8.411, 4.433, 13.511], [1.011, 0.779, 10.389], [5.03, 11.844, 12.926], [11.834, 11.724, 1.606], [1.696, 4.367, 12.105], [5.436, 8.46, 8.552], [13.266, 12.766, 10.186], [6.871, 3.094, 7.236], [4.451, 11.662, 2.33], [7.35, 11.621, 8.065], [11.704, 3.437, 11.183], [7.935, 0.991, 12.707], [11.974, 0.826, 4.493], [0.251, 6.342, 9.448], [7.54, 12.536, 12.905], [1.123, 6.008, 5.419], [7.807, 6.41, 0.976], [11.961, 8.075, 6.737], [7.863, 11.543, 1.255], [12.709, 5.35, 4.834], [13.176, 11.526, 7.89], [11.239, 9.38, 4.719], [6.556, 13.183, 6.283], [9.309, 6.743, 2.999], [5.766, 3.818, 13.17], [0.295, 7.464, 7.241], [8.776, 6.618, 7.017], [4.545, 0.208, 7.818], [8.125, 6.087, 11.185], [7.028, 5.196, 6.01], [13.469, 12.67, 5.414], [4.7, 7.597, 3.978], [11.722, 7.216, 3.485], [7.633, 1.32, 5.735], [13.471, 3.781, 13.032], [1.789, 10.121, 10.569], [10.846, 1.936, 1.224], [10.595, 3.308, 7.611], [0.604, 7.974, 11.25], [12.091, 7.696, 11.985], [11.201, 0.15, 9.765], [12.48, 5.938, 13.652], [4.703, 5.523, 5.268], [9.964, 1.553, 11.402], [2.919, 0.75, 13.658], [10.123, 1.416, 6.08], [13.022, 3.057, 3.776]], "Se": [[4.837, 13.724, 0.823], [1.522, 4.341, 9.706], [6.149, 13.312, 9.419], [5.23, 10.36, 7.177], [7.929, 7.905, 13.0], [8.341, 2.214, 0.807], [2.821, 13.527, 11.633], [13.249, 10.984, 3.538], [6.034, 1.904, 11.677], [5.821, 10.176, 0.803], [12.403, 2.281, 9.016], [11.597, 0.782, 13.094], [10.626, 4.923, 0.782]], "Te": [[9.315, 11.579, 11.292], [8.773, 4.39, 4.097], [0.987, 2.18, 5.367], [2.112, 10.319, 0.023], [2.079, 7.883, 3.739], [1.41, 9.785, 7.876], [8.5, 3.222, 9.267], [2.125, 6.82, 13.042], [4.503, 9.531, 10.781], [10.178, 13.2, 7.541], [2.035, 13.519, 8.247], [0.69, 0.255, 1.034], [10.284, 13.605, 2.787], [5.232, 6.318, 1.638], [13.377, 7.592, 1.496], [6.122, 1.562, 3.555], [2.234, 12.271, 5.071], [6.823, 11.994, 3.789], [2.318, 4.099, 1.747], [11.57, 5.941, 9.937], [8.548, 8.39, 5.041], [11.254, 9.785, 8.605], [5.428, 5.523, 11.112], [9.851, 9.857, 1.648], [4.463, 2.807, 8.188], [3.982, 6.525, 7.674], [8.004, 8.109, 9.111]]}}, "structure_relaxed_by_dft": {"cubic_cell_side_angstrom": 13.998, "positions_angstrom": {"Ag": [[12.531, 10.178, 11.108], [2.739, 4.132, 6.289], [2.017, 11.255, 2.652], [3.049, 9.913, 5.469], [13.326, 9.929, 13.875], [6.203, 4.091, 2.94], [0.77, 11.819, 12.353], [10.234, 9.432, 12.81], [6.037, 9.566, 4.798], [11.187, 5.708, 6.859], [2.13, 0.568, 3.359], [3.721, 2.982, 3.917], [11.944, 12.236, 12.873], [4.305, 0.11, 5.281]], "Ge": [[4.952, 7.642, 12.779], [13.976, 2.838, 1.317], [3.405, 3.193, 13.48], [8.507, 4.413, 13.549], [0.987, 0.747, 10.663], [4.762, 11.68, 13.209], [11.801, 11.65, 1.444], [1.686, 4.361, 12.067], [5.426, 8.431, 8.59], [13.301, 12.753, 10.394], [6.899, 3.153, 7.217], [4.639, 11.575, 2.669], [7.276, 11.555, 8.121], [11.742, 3.452, 11.143], [7.93, 0.986, 12.738], [12.081, 0.737, 4.425], [0.2, 6.355, 9.466], [7.412, 12.537, 12.785], [1.176, 6.019, 5.454], [7.775, 6.399, 0.939], [11.998, 8.165, 6.711], [7.85, 11.666, 1.22], [12.785, 5.471, 4.8], [13.245, 11.584, 7.994], [11.268, 9.576, 4.73], [6.675, 13.238, 6.339], [9.386, 6.77, 2.915], [5.809, 3.868, 13.143], [0.285, 7.476, 7.252], [8.812, 6.672, 7.031], [4.471, 0.176, 7.906], [8.122, 6.12, 11.1], [7.048, 5.279, 5.991], [13.118, 12.415, 5.328], [4.724, 7.642, 3.956], [11.772, 7.368, 3.495], [7.696, 1.364, 5.746], [13.469, 3.864, 13.022], [1.783, 10.067, 10.606], [10.783, 1.93, 1.378], [10.636, 3.325, 7.524], [0.535, 7.958, 11.315], [11.974, 7.712, 12.049], [11.295, 0.178, 9.842], [12.402, 5.967, 13.717], [4.734, 5.477, 5.109], [10.045, 1.546, 11.52], [3.008, 0.749, 13.738], [10.211, 1.351, 6.052], [12.975, 3.111, 3.719]], "Se": [[4.824, 13.649, 0.943], [1.49, 4.361, 9.661], [6.149, 13.313, 9.44], [5.164, 10.356, 7.195], [7.83, 7.928, 12.959], [8.272, 2.218, 0.838], [2.998, 13.6, 11.668], [13.36, 10.993, 3.224], [6.093, 1.979, 11.625], [5.874, 10.133, 0.998], [12.466, 2.335, 8.992], [11.618, 0.848, 13.254], [10.646, 4.954, 0.956]], "Te": [[9.371, 11.664, 11.329], [8.83, 4.439, 4.097], [0.981, 2.283, 5.275], [2.309, 10.322, 0.131], [2.091, 7.976, 3.807], [1.385, 9.793, 7.944], [8.562, 3.212, 9.231], [2.162, 6.816, 13.01], [4.538, 9.59, 10.819], [10.202, 13.255, 7.64], [1.893, 13.699, 8.337], [0.741, 0.287, 1.004], [10.348, 13.522, 2.758], [5.222, 6.265, 1.641], [13.469, 7.605, 1.439], [6.083, 1.434, 3.605], [1.989, 12.467, 5.155], [7.081, 11.968, 3.965], [2.314, 4.076, 1.7], [11.532, 5.947, 9.971], [8.638, 8.456, 5.034], [11.271, 9.817, 8.64], [5.395, 5.553, 11.056], [9.778, 9.855, 1.563], [4.487, 2.812, 8.194], [3.981, 6.503, 7.603], [8.037, 8.229, 9.139]]}}, "run_times": ["melt and quench on the learned potential PET-MAD-S 1.6 (with VASP's single points, to correct its pressure), 6 runs (96 to 104 atoms): 5,100 to 8,414 s each on 4 vCPUs (AMD EPYC).", "r²SCAN+rVV10 relaxation in VASP, 6 runs (96 to 104 atoms): 728 to 2,753 s each on 16 vCPUs (AMD EPYC, Intel Xeon).", "r²SCAN response to a field in VASP, with no result, 3 runs: 94 to 131 s each on 16 vCPUs (AMD EPYC).", "r²SCAN+rVV10 elastic constants in VASP, 6 runs (96 to 104 atoms): 672 to 1,789 s each on 16 vCPUs (AMD EPYC).", "HSE06 levels in VASP, 4 runs (96 to 104 atoms): 207 to 352 s each on 16 vCPUs (AMD EPYC).", "r²SCAN optical spectrum in VASP, 4 runs (96 to 104 atoms): 402 to 673 s each on 16 vCPUs (AMD EPYC).", "r²SCAN response to a field in VASP (96 atoms): 4,185 s on 16 vCPUs (Intel Xeon).", "r²SCAN+rVV10 force constants in VASP (96 atoms): 852 s on 16 vCPUs (AMD EPYC)."]}